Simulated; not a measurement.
{"material": "amorphous SiO₂/largely crystalline HfO₂ with an oxide layer of Nb, at 3.6×10¹⁴ cations/cm²", "family": "thinner and thicker dipole layers between amorphous silica and largely crystalline hafnia", "design": {"dopant": "Nb", "codopant": null, "share": 50, "cations": 4}, "added_cations_1e14_per_cm2": {"Nb": 3.63}, "method": "Learned potentials made this structure. NEP89 quenched the two films, and PET-MAD relaxed them, and then, with every mass set to 25 u, melted the middle of the stack at 5000 K, held it at 3200 K for 4.5 ps, cooled it to 1400 K in 9 ps and then to 100 K, and relaxed it. r²SCAN at 500 eV (PAW, Γ point, dipole correction) then relaxed it for up to 12 steps, towards 0.12 eV/Å. Atoms tagged 0 stayed where the potentials put them, and those tagged 2 moved as one body. The undoped stacks' and crystalline oxides' values were calculated beforehand in the DFT code, with the same PAW files. A threshold shift is the vacuum step of a blank, which is the same stack with a layer of HfO₂, less this stack's. The blank's layer has as many cations as this one. What HSE06 adds to the blank is taken from a blank with eight. No cell was tested for whether bonds still join the silica to the hafnia.", "check_against_measurements": "At this dose the method failed its check. With La, Al and Y, mean shifts from the blank were 0.165 V off, where predicting no shift gives 0.166, though the three came out in the measured order. From the stack with no layer, which wasn't the check's zero, they were 0.05 V off. The measured values were interpolated or scaled from other doses, and the other elements and quantities are unchecked at this one. No measured shift was compared for Nb.", "limits": "There is no silicon channel, gate metal or fixed charge, and the layer was put at the interface by hand. The potentials have no explicit long-range electrostatics. PET-MAD's energies favour large dipoles more than r²SCAN's do, so it probably exaggerates differences between layers. The slab's free faces can set its gap. The melt's height is fixed by an assumed volume for each oxide, which the added thickness mostly repeats.", "note": "This is one small glass. Its step scatters from glass to glass by 0.6 to 1.2 V, depending on the layer, so only the mean of many is a prediction. A state's shares are as the DFT code divides it among the atoms, and another division would give other shares.", "zero_of_the_shifts": "The blank only adds HfO₂ to HfO₂, which should shift nothing, yet its vacuum step lies 0.21 ± 0.05 V from that of the stack with no layer, for an unknown cause. So the zero of these shifts is unsure by about that much, and those from the blank were mostly more negative than the measured ones.", "threshold_shift_of_all_cells_V": {"mean": -0.245, "standard_error": 0.067, "cells": 128, "mean_from_the_stack_with_no_layer": -0.032}, "r2SCAN": {"vacuum_step_hafnia_less_silica_eV": -0.5, "slab_gap_eV": 3.242, "highest_filled_state_shares": {"O": 0.95, "Si": 0.0, "Hf": 0.05, "Nb": 0.0}, "lowest_empty_state_shares": {"O": 0.3, "Si": 0.01, "Hf": 0.03, "Nb": 0.66}, "threshold_shift_V": -0.749, "largest_force_left_eV_per_angstrom": 0.111, "dopants": {"Nb": {"effective_coordination_number": 4.68, "oxygen_bond_angstrom": 1.913, "share_of_its_oxygens_on_Si": 0.29, "share_of_its_oxygens_on_Hf": 0.59}}, "Si_O_Si_bridges": 45, "oxygens_on_one_Si": 7, "O_O_bonds": 0}, "structure_from_the_learned_potentials": {"cell_angstrom": [10.5, 10.5, 28.0], "elements": "O O O O O O O O O O Si O O Si O Si O Si Si Si O O Si O Si Si O O O O O O O O O Si Si Si Si O O O O Si Si Si Si O O O O O O Si O Si Si Si O Si Si O O O Si O O O O O O O Hf O O Hf O O O Hf Hf O Hf O Hf Hf Hf Hf O Hf O O Hf O O O Hf Hf Hf O O O O O O O O O O O O Hf Hf O Hf Hf O O O Hf O O Hf O O O O O Hf O O O O O O Hf O O Hf O O O O Hf O O O Nb O O Nb O O Nb O O Nb O", "tags": "00000010100110011001011100111000000101111111001101010010101110101011111111121122221111221121212211222221111222121122121111112121212212212211222211111111111111", "positions_angstrom": [[5.554, 1.892, 6.236], [6.562, 4.452, 5.728], [10.26, 9.547, 7.674], [0.335, 1.472, 8.793], [4.855, 10.169, 7.601], [3.696, 0.195, 5.26], [8.421, 4.269, 12.567], [0.95, 10.071, 5.347], [1.2, 8.004, 12.131], [6.982, 8.707, 7.702], [5.445, 3.518, 6.531], [8.202, 4.783, 18.413], [4.614, 0.872, 11.423], [2.313, 3.588, 6.164], [0.058, 5.784, 7.939], [3.484, 7.35, 9.59], [6.804, 9.853, 16.753], [0.138, 5.9, 6.325], [1.889, 1.726, 8.396], [4.89, 7.644, 13.439], [4.656, 7.613, 8.506], [2.112, 6.84, 8.902], [9.823, 7.273, 14.928], [7.922, 3.802, 9.805], [2.177, 0.62, 5.72], [10.296, 10.442, 9.002], [6.057, 3.883, 11.738], [2.147, 0.095, 11.891], [8.163, 1.969, 11.632], [8.821, 9.131, 5.643], [3.919, 3.954, 6.073], [5.776, 3.847, 8.121], [0.394, 7.495, 5.975], [2.238, 0.575, 7.329], [6.264, 9.827, 5.46], [5.53, 9.997, 11.461], [7.304, 8.705, 6.088], [3.054, 1.264, 11.199], [0.919, 5.831, 9.339], [9.932, 6.507, 13.473], [8.915, 0.084, 9.907], [6.186, 5.658, 10.047], [3.09, 8.72, 10.372], [2.326, 4.293, 11.527], [7.601, 5.665, 6.171], [6.919, 4.729, 8.925], [8.481, 0.354, 11.483], [4.824, 8.894, 12.406], [7.612, 5.646, 7.793], [3.903, 6.263, 10.687], [9.173, 5.46, 5.724], [9.547, 10.325, 12.564], [2.057, 3.175, 7.712], [10.387, 9.056, 6.131], [0.73, 9.568, 9.981], [5.102, 0.3, 6.117], [5.189, 5.416, 11.361], [5.566, 8.991, 8.467], [1.733, 4.528, 10.023], [1.74, 9.177, 11.146], [7.658, 3.501, 11.387], [7.103, 7.134, 5.634], [5.577, 6.347, 12.693], [1.957, 2.213, 5.298], [0.462, 6.532, 12.192], [1.336, 4.87, 5.814], [5.745, 9.468, 9.963], [10.486, 6.322, 10.616], [2.242, 2.626, 11.814], [1.451, 5.254, 12.491], [2.895, 1.517, 9.627], [7.039, 10.241, 11.94], [1.709, 2.001, 13.969], [8.357, 9.848, 18.781], [2.946, 4.097, 18.011], [1.402, 7.283, 21.207], [4.11, 6.995, 16.796], [6.679, 2.226, 17.203], [8.402, 5.917, 22.683], [10.152, 4.618, 22.312], [4.905, 2.034, 21.21], [4.905, 5.914, 22.68], [8.622, 3.101, 17.46], [8.389, 1.84, 19.085], [9.795, 10.195, 14.622], [8.354, 8.552, 17.2], [6.65, 9.866, 22.309], [6.655, 4.621, 22.31], [8.671, 8.416, 14.893], [6.633, 6.039, 18.662], [6.651, 8.394, 20.918], [1.406, 6.799, 19.115], [1.402, 2.032, 21.212], [9.885, 9.749, 16.742], [1.401, 8.723, 22.732], [8.4, 0.664, 22.687], [4.744, 3.036, 17.344], [10.165, 6.016, 18.416], [10.15, 9.868, 22.31], [3.153, 3.143, 20.926], [10.153, 3.144, 20.924], [8.399, 8.723, 22.729], [4.906, 3.474, 22.737], [1.457, 9.738, 18.547], [1.789, 6.315, 16.73], [4.867, 7.062, 19.184], [5.316, 4.686, 18.233], [4.899, 0.664, 22.682], [10.152, 8.393, 20.92], [3.152, 8.395, 20.92], [5.588, 8.255, 14.774], [8.402, 7.282, 21.205], [3.22, 6.024, 18.443], [10.424, 2.641, 13.389], [4.901, 7.282, 21.206], [3.154, 4.618, 22.312], [1.435, 1.745, 19.09], [1.403, 5.913, 22.681], [3.332, 9.23, 16.137], [6.677, 0.602, 18.534], [9.568, 6.733, 16.477], [1.732, 3.269, 15.388], [1.474, 2.887, 17.294], [3.203, 1.624, 17.092], [8.403, 3.475, 22.737], [0.05, 4.182, 17.923], [10.15, 5.865, 20.725], [10.195, 1.793, 17.149], [8.402, 2.031, 21.212], [4.921, 1.788, 19.076], [1.402, 3.472, 22.74], [3.145, 0.616, 20.726], [4.852, 9.799, 18.262], [3.152, 5.867, 20.726], [10.148, 0.616, 20.727], [3.079, 0.319, 18.642], [4.902, 8.722, 22.733], [6.65, 0.616, 20.726], [10.249, 0.3, 18.541], [6.632, 7.338, 17.108], [1.399, 0.663, 22.684], [6.654, 5.866, 20.722], [6.655, 3.145, 20.923], [3.151, 9.869, 22.31], [3.402, 7.172, 13.996], [0.746, 8.104, 14.939], [3.812, 1.96, 13.737], [5.213, 8.648, 16.627], [8.615, 1.213, 14.846], [6.655, 2.555, 13.883], [8.702, 2.932, 14.022], [8.718, 3.902, 15.565], [3.886, 4.412, 12.098], [5.037, 3.301, 13.692], [1.135, 0.358, 14.727], [4.821, 3.891, 15.418], [2.495, 7.618, 15.624], [8.535, 7.234, 18.953]]}, "structure_after_r2SCAN": {"cell_angstrom": [10.5, 10.5, 28.0], "elements": "O O O O O O O O O O Si O O Si O Si O Si Si Si O O Si O Si Si O O O O O O O O O Si Si Si Si O O O O Si Si Si Si O O O O O O Si O Si Si Si O Si Si O O O Si O O O O O O O Hf O O Hf O O O Hf Hf O Hf O Hf Hf Hf Hf O Hf O O Hf O O O Hf Hf Hf O O O O O O O O O O O O Hf Hf O Hf Hf O O O Hf O O Hf O O O O O Hf O O O O O O Hf O O Hf O O O O Hf O O O Nb O O Nb O O Nb O O Nb O", "tags": "00000010100110011001011100111000000101111111001101010010101110101011111111121122221111221121212211222221111222121122121111112121212212212211222211111111111111", "positions_angstrom": [[5.554, 1.892, 6.236], [6.562, 4.452, 5.728], [10.26, 9.547, 7.674], [0.335, 1.472, 8.793], [4.855, 10.169, 7.601], [3.696, 0.195, 5.26], [8.76, 4.354, 12.432], [0.95, 10.071, 5.347], [1.364, 8.065, 12.052], [6.982, 8.707, 7.702], [5.445, 3.518, 6.531], [8.672, 4.986, 18.272], [4.781, 0.982, 11.278], [2.313, 3.588, 6.164], [0.058, 5.784, 7.939], [3.492, 7.397, 9.589], [7.231, 10.052, 16.607], [0.138, 5.9, 6.325], [1.889, 1.726, 8.396], [5.136, 7.815, 13.376], [4.656, 7.613, 8.506], [2.126, 6.897, 8.89], [10.166, 7.414, 14.849], [7.99, 3.852, 9.755], [2.177, 0.62, 5.72], [10.296, 10.442, 9.002], [6.319, 4.037, 11.782], [2.312, 0.179, 11.827], [8.369, 2.047, 11.569], [8.821, 9.131, 5.643], [3.919, 3.954, 6.073], [5.776, 3.847, 8.121], [0.394, 7.495, 5.975], [2.238, 0.575, 7.329], [6.264, 9.827, 5.46], [5.672, 10.102, 11.398], [7.304, 8.705, 6.088], [3.212, 1.338, 11.115], [0.966, 5.849, 9.313], [10.181, 6.574, 13.45], [8.918, 0.082, 9.873], [6.178, 5.695, 9.985], [3.172, 8.824, 10.278], [2.536, 4.392, 11.438], [7.601, 5.665, 6.171], [6.919, 4.729, 8.925], [8.609, 0.423, 11.458], [4.921, 9.051, 12.356], [7.612, 5.646, 7.793], [3.928, 6.35, 10.724], [9.173, 5.46, 5.724], [9.732, 10.415, 12.482], [2.057, 3.175, 7.712], [10.387, 9.056, 6.131], [0.78, 9.629, 9.978], [5.102, 0.3, 6.117], [5.294, 5.536, 11.357], [5.566, 8.991, 8.467], [1.847, 4.572, 9.963], [1.849, 9.276, 11.096], [7.874, 3.582, 11.354], [7.103, 7.134, 5.634], [5.773, 6.52, 12.596], [1.957, 2.213, 5.298], [0.655, 6.586, 12.142], [1.336, 4.87, 5.814], [5.861, 9.478, 9.937], [10.58, 6.336, 10.613], [2.482, 2.721, 11.73], [1.692, 5.348, 12.426], [2.963, 1.538, 9.557], [7.16, 10.353, 11.919], [2.072, 2.135, 13.887], [8.803, 10.061, 18.648], [3.415, 4.305, 17.872], [1.895, 7.497, 21.045], [4.502, 7.208, 16.649], [7.15, 2.443, 17.063], [8.895, 6.132, 22.521], [10.645, 4.832, 22.15], [5.397, 2.248, 21.048], [5.397, 6.129, 22.517], [9.106, 3.313, 17.322], [8.879, 2.044, 18.924], [10.157, 10.34, 14.524], [8.772, 8.744, 17.093], [7.143, 10.081, 22.147], [7.148, 4.836, 22.148], [9.032, 8.576, 14.808], [7.108, 6.241, 18.506], [7.144, 8.608, 20.755], [1.895, 7.027, 18.984], [1.894, 2.246, 21.049], [10.31, 9.928, 16.615], [1.894, 8.937, 22.57], [8.893, 0.879, 22.524], [5.212, 3.242, 17.216], [10.654, 6.221, 18.286], [10.643, 10.083, 22.148], [3.646, 3.358, 20.763], [10.645, 3.358, 20.762], [8.892, 8.938, 22.567], [5.398, 3.689, 22.574], [1.913, 9.958, 18.374], [2.16, 6.516, 16.654], [5.352, 7.288, 19.016], [5.767, 4.926, 18.048], [5.392, 0.879, 22.52], [10.645, 8.608, 20.758], [3.645, 8.61, 20.758], [5.941, 8.436, 14.636], [8.894, 7.496, 21.042], [3.699, 6.226, 18.315], [10.777, 2.759, 13.265], [5.394, 7.497, 21.043], [3.646, 4.832, 22.15], [1.917, 1.953, 18.934], [1.896, 6.128, 22.518], [3.748, 9.451, 16.056], [7.143, 0.814, 18.373], [9.955, 6.9, 16.391], [2.112, 3.456, 15.244], [1.944, 3.105, 17.167], [3.671, 1.841, 16.931], [8.896, 3.689, 22.574], [0.51, 4.384, 17.79], [10.642, 6.08, 20.562], [10.674, 1.994, 16.996], [8.895, 2.246, 21.049], [5.392, 1.999, 18.918], [1.894, 3.686, 22.577], [3.638, 0.831, 20.563], [5.319, 10.005, 18.142], [3.645, 6.081, 20.563], [10.641, 0.83, 20.564], [3.54, 0.528, 18.48], [5.395, 8.937, 22.571], [7.142, 0.831, 20.563], [10.707, 0.512, 18.39], [7.061, 7.54, 16.956], [1.892, 0.878, 22.522], [7.147, 6.081, 20.56], [7.148, 3.359, 20.76], [3.644, 10.084, 22.148], [3.68, 7.325, 13.958], [1.088, 8.242, 14.816], [4.147, 2.011, 13.649], [5.632, 8.851, 16.506], [8.997, 1.366, 14.804], [7.014, 2.627, 13.824], [9.073, 3.054, 13.924], [9.148, 4.094, 15.416], [4.105, 4.455, 12.016], [5.386, 3.35, 13.608], [1.505, 0.474, 14.602], [5.19, 4.054, 15.281], [2.84, 7.85, 15.575], [9.004, 7.445, 18.815]]}, "run_times": ["melt and quench of 2 cells with the learned potential PET-MAD, 64 runs (158 atoms): 1,985 to 5,702 s each on 4 vCPUs (AMD EPYC, Intel Xeon).", "r²SCAN relaxation, 128 runs (158 atoms): 85 to 743 s each on 16 vCPUs (AMD EPYC, Intel Xeon).", "HSE06 single point, 4 runs (158 atoms): 402 to 542 s each on 16 vCPUs (AMD EPYC)."]}